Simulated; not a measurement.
{"formula": "SrTiO3", "space_group": "I4/mcm", "property": "point defect", "of": {"defect": "Al on Ti's site"}, "method": {"name": "r²SCAN supercell at one k-point, searched from several starting structures in PBEsol, relaxed in VASP, given its energies by single points in our DFT code, corrected for its size, and set against HSE06's band edges", "program": "VASP 6.6.1 for the supercells' structures, with our DFT code for their energies, our DFT code for the band edges and the permittivity, and pydefect 0.10.1 for the correction", "known_error": "Twenty-four acceptors' levels were 0.26 eV from measured ones on average, and mostly too deep; formation energies were 0.5 eV off for Schottky and Frenkel pairs, nearly all in halides, and a like calculation of neutral oxygen vacancies was 0.8 eV off. All those tests but the oxygen vacancies' had VASP's energies for the supercells, and not our DFT code's. The cells weren't relaxed again in our DFT code, which would usually change the energies only slightly."}, "notes": ["This Al has no valence electron left to give once the defect's charge is −1, so at +1 the further holes are on the host's atoms, some of which may have formed a new bond. Only the nearest neighbours are listed, so longer bonds may be left out. In such a compound of Ti, HSE06's gap may be too wide as well as too narrow, and the levels' depths err with it. The edges' error also passes into the formation energies of charged states, and of those with a shallow or localised carrier.", "The remaining notes are on the crystal's structure and ground state.", "The gap in r²SCAN is typically 20 to 30% too narrow, by our tests."], "caution": "Some of these results are doubtful; see the notes after them.", "values": {"host_band_gap_eV": 3.39, "stable_charges": [1, -1], "transition_levels": [{"charges": "+1/-1", "above_valence_band_eV": null, "below_conduction_band_eV": null}], "formation_energy_with_fermi_level_at_valence_band_top_eV": {"+1": null, "-1": 1.61}, "formation_energy_with_fermi_level_in_mid_gap_eV": -0.08, "growth_for_these_energies": {"favours_the_defect": "most", "chemical_potentials_from_elements_at_0_K_eV": {"Al": -6.88, "Ti": -8.86}, "in_equilibrium_with": ["O₂ gas at 1000 K and 1 bar", "solid Sr₄Ti₃O₁₀ from the Materials Project", "solid Sr₃Al₄O₉ (structure by analogy)"]}}, "structure": {"cell": {"a": 5.518, "c": 7.827}, "sites": [["Sr", "4b", 0, 0.5, 0.25], ["Ti", "4c", 0, 0, 0], ["O", "4a", 0, 0, 0.25], ["O", "8h", 0.2333, 0.7333, 0]], "relaxed_in": "r²SCAN", "starting_structure": "a calculated one from the Materials Project"}, "ground_state": {"method": "r²SCAN", "program": "our DFT code", "energy_above_hull_meV_per_atom": 0, "magnetic_order": "none"}, "notes_on_the_results": {"notes": ["By its imaginary polar vibration the perfect crystal would distort at 0 K, and these numbers are for the undistorted form.", "Charges from +1 to −1 were calculated, in a supercell of 60 atoms whose images lie 9.6 Å apart. There, at one mean-value k-point, away from Γ, VASP relaxed seven defect structures with PBEsol, and then, with r²SCAN, the best at each charge that the defect held. A relaxation stops, often at its first step in the second functional, once it is predicted to gain under 4 meV more in the first or 8 meV in the second, and that gain is counted. One that runs out of steps may have up to 50 meV left. The size correction (after Kumagai and Oba) uses a static permittivity taken as over 200. In our DFT code's perturbation theory with r²SCAN a polar vibration is imaginary, at 88i cm⁻¹, so the crystal has no static permittivity of its own, and that vibration is taken as real and very soft.", "Aligned by the mean electrostatic potential, HSE06's valence-band top lies 0.70 eV below r²SCAN's, and its conduction-band bottom 0.40 eV above r²SCAN's, whose gap is 2.29 eV with the supercell's settings. Unless it is said below, a deep level stays put while those edges move, so its depth changes by that edge's shift.", "The formation energies and levels are from single points in our DFT code with r²SCAN, at the same k-point, on the structures that VASP relaxed: the perfect cell's and the defect's at charges of +1 and −1, and also as the trapped hole distorts it. The elements' energies are our DFT code's too, as the chemical potentials are. The structures, the spins, the orbitals that decide which states count and the relaxation that follows a capture are VASP's. So are r²SCAN's own gap and band edges above.", "At a charge of −1, it has 6 O at 1.93 Å, where Ti had 6 O at 1.96 Å. At a charge of +1, it has 6 O at 1.80 to 1.95 Å, where Ti had 6 O at 1.96 Å, and lies 0.3 Å off the site.", "The following capture's numbers are only for information, and aren't settled, since one of its two states is never stable. At a charge of 0 the defect can capture an electron from the conduction-band bottom, which frees 3.00 eV. The atoms then move, by 1.9 amu^½ Å in mass-weighted distance, and give 0.98 eV to phonons, so the emission peaks at 2.01 eV. Of that relaxation, 0.36 eV is the correction for the cell's size, mostly for the ions' polarisation beyond it. The motion and its forces are only those within the cell. By the forces that set off that motion, the phonons' mean energy is 60 meV, and so the Huang–Rhys factor is 16. That makes the band 0.57 eV wide at half its height in the cold, and 0.63 eV at 300 K. The two states' parabolas cross 1.0 eV up, which is the classical barrier to capture without light. Any error in HSE06's gap passes into these energies. This capture is at the level (0/−1), 0.39 eV above the valence-band top and 3.00 eV below the conduction-band bottom. That isn't among the levels above, since the state at a charge of 0 misses being stable by 0.12 eV where it comes nearest. In that state the hole traps itself. 59% of its orbital is on one O, with 17% in all on two more O nearby. The first O's bond to Ti, of 1.92 Å, lengthens by 0.22 Å, its bond to Al, of 1.93 Å, shortens by 0.03 Å, and its 4 bonds to Sr, of 2.75 Å, lengthen by 0.03 Å.", "With the Fermi level at the valence-band top, the formation energy is 1.22 eV at a charge of 0. By these runs that charge is never stable.", "O₂ is taken as no richer than at 1000 K and 1 bar, and all else is at 0 K. With the Fermi level less than 1.77 eV below the conduction-band bottom its energy is below zero, so it would form until it had pushed the Fermi level back.", "With two or more holes, this defect may have a lower structure than the search found, since two O atoms can then bond, and not every pair was tried. So the values that this is likeliest to change aren't given, and the others are for the structures that were found."]}, "run_times": {"this_property": ["Our DFT code, r²SCAN single point, 6 runs: from 5 s (10 atoms, 75 k-points) to 56 s (60 atoms, 1 k-point, charged cell) on 4 vCPUs, summing to 2.9 min.", "Our DFT code, HSE06 single point with band energies (10 atoms, 75 k-points, bands at 3 k-points): 20 s on 16 vCPUs (AMD EPYC).", "Our DFT code, r²SCAN single point with band energies, 2 runs (10 atoms, 6×6×6 k-mesh): 7 s (bands at 4 k-points) and 12 s (bands at 16 k-points) on 4 vCPUs.", "Our DFT code, r²SCAN DFPT Γ-point phonons, permittivity and Born charges with their ground state (10 atoms, 5×5×5 k-mesh, further k-points of its own for the field's response): 16 s on 16 vCPUs (AMD EPYC).", "pydefect, finite-size charge corrections, 13 runs: 2 to 3 s each on 4 vCPUs (AMD EPYC), summing to 29 s.", "Its runs, timed or not, include those on the perfect crystal, and any on an element, but not those behind its hull of competing phases."]}}